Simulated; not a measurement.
{"material": "amorphous Si₀.₈Hf₀.₂O₁.₂₂N₀.₅₂ on GaN", "family": "amorphous insulators on GaN and silicon carbide", "design": {"channel": "GaN", "host": "Si", "guest": "Hf", "share": 0.2, "nitrogen": 0.3}, "what": "one periodic stack of amorphous Si₀.₈Hf₀.₂O₁.₂₂N₀.₅₂ and GaN(0001), with two interfaces", "formula": "Ga120Hf9H18N146O60Si36", "method": "Quenched from the melt with the learned potential PET-MAD, and partly relaxed in r²SCAN with the channel's inner planes held. The barriers use this stack's line-up, HSE06 edges for the channel, and dielectric-dependent PBE0 edges for the vibrating glass. The channel is two mirrored halves, whose backs are capped with hydrogen and face each other across a gap.", "check_against_measurements": {"summary": "Barriers for holes were compared with 18 photoemission values from three groups, mostly of simple oxides on GaN. A change of insulator within one group's values was 0.63 eV off, against 1.03 eV for predicting no change, but among the metal oxides alone it was hardly better than predicting no change. Barriers for electrons failed the same check (1.6 eV off, no better than no change), and oxynitrides, the interface's own dipole and the other properties are unchecked.", "properties": {"barrier for holes": {"bar": "missed, with an error in a change of 0.63 eV, where 0.5 was allowed and predicting no change gives 1.03", "least_change_taken_as_resolved": "0.65 eV"}}, "failed": {"barrier for electrons": "an error in a change of 1.63 eV, against a bar of 0.50 and 1.60 for predicting no change"}}, "known_limit": "Against 12 measured cases on GaN and SiC, ten of this method's conduction edges were within about 0.8 eV, as often high as low. MgO's was about 3 eV too low, and that of an oxide of Al and Ti 1.5 eV too high. So a change in the barrier for electrons between insulators was no better than predicting none.", "caveats": ["By our own rule, a cell is partly crystallised if its cations' strongest Bragg peak is over half a perfect crystal's. Glassy ones have 0.15 to 0.4 of it, and some lie between.", "The hybrid's gaps of these glasses can miss those of real films by about 2 eV either way. Silica's is 9.9 eV against a measured 8.9 (Afanas'ev and Stesmans, 2000), and MgO's barriers on GaN are 2.3 eV for holes and 0.1 for electrons, against a measured 1.2 and 2.8 (Supardan and colleagues, 2019)."], "against_photoemission": "This very pair wasn't compared. In the check's SiO₂ on GaN, the barrier for holes is within 0.1 eV of the median of 2 series of measurements (whose values span 1.2 eV). Nitrogen moves the valence edge, and this design may miss by another amount.", "quench_ps": 13.8, "partly_crystallised": false, "strongest_bragg_peak_of_the_cations": 0.186, "barriers_ev": {"electrons": 3.115, "holes": 0.106}, "r2scan_gap_at_one_k_point_ev": 0.96, "largest_force_left_ev_angstrom": 0.079, "structure_from_learned_potential": {"lattice_angstrom": [[9.567, 5.524, 0.0], [-9.567, 5.524, 0.0], [0.0, 0.0, 47.565]], "sites_fractional": [["Ga", 0.9999, 0.5112, 0.5938], ["Ga", 0.1663, 0.843, 0.5873], ["Ga", 0.0128, 0.0236, 0.5906], ["Ga", 0.1784, 0.3424, 0.5894], ["Ga", 0.3343, 0.6781, 0.5907], ["Ga", 0.3458, 0.1819, 0.5908], ["Ga", 0.5122, 0.5119, 0.5872], ["Ga", 0.6723, 0.8411, 0.5891], ["Ga", 0.5024, 0.0075, 0.587], ["Ga", 0.6722, 0.339, 0.5883], ["Ga", 0.8389, 0.6793, 0.5868], ["Ga", 0.8319, 0.1627, 0.5938], ["N", 0.1657, 0.671, 0.5764], ["N", 0.3367, 0.0101, 0.5758], ["N", 0.1809, 0.1798, 0.5757], ["N", 0.3395, 0.5129, 0.5772], ["N", 0.5051, 0.8404, 0.5771], ["N", 0.5086, 0.343, 0.5746], ["N", 0.673, 0.6796, 0.5744], ["N", 0.8396, 0.0056, 0.5769], ["N", 0.6737, 0.1689, 0.5759], ["N", 0.8375, 0.5078, 0.5762], ["N", 0.0053, 0.8514, 0.5755], ["N", 0.0021, 0.3389, 0.5814], ["Ga", 0.1658, 0.666, 0.5355], ["Ga", 0.3335, 0.0019, 0.5347], ["Ga", 0.1689, 0.1678, 0.5349], ["Ga", 0.334, 0.5018, 0.5354], ["Ga", 0.5006, 0.8336, 0.5351], ["Ga", 0.5007, 0.3337, 0.5345], ["Ga", 0.6674, 0.6683, 0.5341], ["Ga", 0.8345, 0.0009, 0.5356], ["Ga", 0.6684, 0.1669, 0.535], ["Ga", 0.8342, 0.5005, 0.5352], ["Ga", 0.0009, 0.8364, 0.5347], ["Ga", 0.9993, 0.3341, 0.5369], ["N", 0.0, 0.5, 0.5218], ["N", 0.1667, 0.8333, 0.5218], ["N", 0.0, 0.0, 0.5218], ["N", 0.1667, 0.3333, 0.5218], ["N", 0.3333, 0.6667, 0.5218], ["N", 0.3333, 0.1667, 0.5218], ["N", 0.5, 0.5, 0.5218], ["N", 0.6667, 0.8333, 0.5218], ["N", 0.5, 0.0, 0.5218], ["N", 0.6667, 0.3333, 0.5218], ["N", 0.8333, 0.6667, 0.5218], ["N", 0.8333, 0.1667, 0.5218], ["Ga", 0.0, 0.5, 0.4807], ["Ga", 0.1667, 0.8333, 0.4807], ["Ga", 0.0, 0.0, 0.4807], ["Ga", 0.1667, 0.3333, 0.4807], ["Ga", 0.3333, 0.6667, 0.4807], ["Ga", 0.3333, 0.1667, 0.4807], ["Ga", 0.5, 0.5, 0.4807], ["Ga", 0.6667, 0.8333, 0.4807], ["Ga", 0.5, 0.0, 0.4807], ["Ga", 0.6667, 0.3333, 0.4807], ["Ga", 0.8333, 0.6667, 0.4807], ["Ga", 0.8333, 0.1667, 0.4807], ["N", 0.1667, 0.6667, 0.4672], ["N", 0.3333, 1.0, 0.4672], ["N", 0.1667, 0.1667, 0.4672], ["N", 0.3333, 0.5, 0.4672], ["N", 0.5, 0.8333, 0.4672], ["N", 0.5, 0.3333, 0.4672], ["N", 0.6667, 0.6667, 0.4672], ["N", 0.8333, 1.0, 0.4672], ["N", 0.6667, 0.1667, 0.4672], ["N", 0.8333, 0.5, 0.4672], ["N", 0.0, 0.8333, 0.4672], ["N", 1.0, 0.3333, 0.4672], ["Ga", 0.1667, 0.6667, 0.4261], ["Ga", 0.3333, 1.0, 0.4261], ["Ga", 0.1667, 0.1667, 0.4261], ["Ga", 0.3333, 0.5, 0.4261], ["Ga", 0.5, 0.8333, 0.4261], ["Ga", 0.5, 0.3333, 0.4261], ["Ga", 0.6667, 0.6667, 0.4261], ["Ga", 0.8333, 1.0, 0.4261], ["Ga", 0.6667, 0.1667, 0.4261], ["Ga", 0.8333, 0.5, 0.4261], ["Ga", 0.0, 0.8333, 0.4261], ["Ga", 1.0, 0.3333, 0.4261], ["N", 0.0, 0.5, 0.4126], ["N", 0.1667, 0.8333, 0.4126], ["N", 0.0, 0.0, 0.4126], ["N", 0.1667, 0.3333, 0.4126], ["N", 0.3333, 0.6667, 0.4126], ["N", 0.3333, 0.1667, 0.4126], ["N", 0.5, 0.5, 0.4126], ["N", 0.6667, 0.8333, 0.4126], ["N", 0.5, 0.0, 0.4126], ["N", 0.6667, 0.3333, 0.4126], ["N", 0.8333, 0.6667, 0.4126], ["N", 0.8333, 0.1667, 0.4126], ["Ga", 0.0, 0.5, 0.3715], ["Ga", 0.1667, 0.8333, 0.3715], ["Ga", 0.0, 0.0, 0.3715], ["Ga", 0.1667, 0.3333, 0.3715], ["Ga", 0.3333, 0.6667, 0.3715], ["Ga", 0.3333, 0.1667, 0.3715], ["Ga", 0.5, 0.5, 0.3715], ["Ga", 0.6667, 0.8333, 0.3715], ["Ga", 0.5, 0.0, 0.3715], ["Ga", 0.6667, 0.3333, 0.3715], ["Ga", 0.8333, 0.6667, 0.3715], ["Ga", 0.8333, 0.1667, 0.3715], ["N", 0.1667, 0.6667, 0.358], ["N", 0.3333, 1.0, 0.358], ["N", 0.1667, 0.1667, 0.358], ["N", 0.3333, 0.5, 0.358], ["N", 0.5, 0.8333, 0.358], ["N", 0.5, 0.3333, 0.358], ["N", 0.6667, 0.6667, 0.358], ["N", 0.8333, 1.0, 0.358], ["N", 0.6667, 0.1667, 0.358], ["N", 0.8333, 0.5, 0.358], ["N", 0.0, 0.8333, 0.358], ["N", 1.0, 0.3333, 0.358], ["H", 0.3333, 1.0, 0.3366], ["H", 0.1667, 0.1667, 0.3366], ["H", 0.3333, 0.5, 0.3366], ["H", 0.5, 0.8333, 0.3366], ["H", 0.6667, 0.6667, 0.3366], ["H", 0.6667, 0.1667, 0.3366], ["H", 0.8333, 0.5, 0.3366], ["H", 0.0, 0.8333, 0.3366], ["H", 1.0, 0.3333, 0.3366], ["Ga", 0.9985, 0.4992, 0.002], ["Ga", 0.1655, 0.8294, 0.002], ["Ga", 0.0055, 0.0143, 0.9996], ["Ga", 0.1566, 0.3169, 0.0008], ["Ga", 0.3308, 0.6619, 0.0009], ["Ga", 0.339, 0.1714, 0.0029], ["Ga", 0.4971, 0.4956, 0.9967], ["Ga", 0.6604, 0.8259, 0.997], ["Ga", 0.5003, 0.0007, 0.0007], ["Ga", 0.6674, 0.3358, 0.0017], ["Ga", 0.8297, 0.664, 0.9997], ["Ga", 0.8282, 0.1639, 0.0], ["N", 0.1664, 0.6657, 0.0155], ["N", 0.3323, 0.9979, 0.0137], ["N", 0.1713, 0.1649, 0.0162], ["N", 0.3268, 0.49, 0.0117], ["N", 0.4987, 0.8322, 0.0125], ["N", 0.5039, 0.3388, 0.0143], ["N", 0.6612, 0.6634, 0.0127], ["N", 0.829, 0.995, 0.0115], ["N", 0.6639, 0.1666, 0.0147], ["N", 0.8335, 0.5002, 0.0146], ["N", 0.9992, 0.8383, 0.0108], ["N", 0.9972, 0.329, 0.0131], ["Ga", 0.1671, 0.6666, 0.0556], ["Ga", 0.3337, 0.9997, 0.055], ["Ga", 0.1671, 0.1664, 0.0561], ["Ga", 0.3332, 0.4981, 0.0539], ["Ga", 0.5006, 0.8334, 0.0541], ["Ga", 0.5013, 0.3355, 0.0549], ["Ga", 0.6652, 0.6661, 0.0537], ["Ga", 0.8319, 0.9984, 0.0538], ["Ga", 0.6664, 0.1669, 0.0551], ["Ga", 0.8332, 0.5001, 0.0551], ["Ga", 0.9994, 0.8341, 0.0539], ["Ga", 0.9997, 0.3328, 0.0547], ["N", 0.0, 0.5, 0.0681], ["N", 0.1667, 0.8333, 0.0681], ["N", 0.0, 0.0, 0.0681], ["N", 0.1667, 0.3333, 0.0681], ["N", 0.3333, 0.6667, 0.0681], ["N", 0.3333, 0.1667, 0.0681], ["N", 0.5, 0.5, 0.0681], ["N", 0.6667, 0.8333, 0.0681], ["N", 0.5, 0.0, 0.0681], ["N", 0.6667, 0.3333, 0.0681], ["N", 0.8333, 0.6667, 0.0681], ["N", 0.8333, 0.1667, 0.0681], ["Ga", 0.0, 0.5, 0.1092], ["Ga", 0.1667, 0.8333, 0.1092], ["Ga", 0.0, 0.0, 0.1092], ["Ga", 0.1667, 0.3333, 0.1092], ["Ga", 0.3333, 0.6667, 0.1092], ["Ga", 0.3333, 0.1667, 0.1092], ["Ga", 0.5, 0.5, 0.1092], ["Ga", 0.6667, 0.8333, 0.1092], ["Ga", 0.5, 0.0, 0.1092], ["Ga", 0.6667, 0.3333, 0.1092], ["Ga", 0.8333, 0.6667, 0.1092], ["Ga", 0.8333, 0.1667, 0.1092], ["N", 0.1667, 0.6667, 0.1227], ["N", 0.3333, 1.0, 0.1227], ["N", 0.1667, 0.1667, 0.1227], ["N", 0.3333, 0.5, 0.1227], ["N", 0.5, 0.8333, 0.1227], ["N", 0.5, 0.3333, 0.1227], ["N", 0.6667, 0.6667, 0.1227], ["N", 0.8333, 1.0, 0.1227], ["N", 0.6667, 0.1667, 0.1227], ["N", 0.8333, 0.5, 0.1227], ["N", 0.0, 0.8333, 0.1227], ["N", 1.0, 0.3333, 0.1227], ["Ga", 0.1667, 0.6667, 0.1638], ["Ga", 0.3333, 1.0, 0.1638], ["Ga", 0.1667, 0.1667, 0.1638], ["Ga", 0.3333, 0.5, 0.1638], ["Ga", 0.5, 0.8333, 0.1638], ["Ga", 0.5, 0.3333, 0.1638], ["Ga", 0.6667, 0.6667, 0.1638], ["Ga", 0.8333, 1.0, 0.1638], ["Ga", 0.6667, 0.1667, 0.1638], ["Ga", 0.8333, 0.5, 0.1638], ["Ga", 0.0, 0.8333, 0.1638], ["Ga", 1.0, 0.3333, 0.1638], ["N", 0.0, 0.5, 0.1773], ["N", 0.1667, 0.8333, 0.1773], ["N", 0.0, 0.0, 0.1773], ["N", 0.1667, 0.3333, 0.1773], ["N", 0.3333, 0.6667, 0.1773], ["N", 0.3333, 0.1667, 0.1773], ["N", 0.5, 0.5, 0.1773], ["N", 0.6667, 0.8333, 0.1773], ["N", 0.5, 0.0, 0.1773], ["N", 0.6667, 0.3333, 0.1773], ["N", 0.8333, 0.6667, 0.1773], ["N", 0.8333, 0.1667, 0.1773], ["Ga", 0.0, 0.5, 0.2184], ["Ga", 0.1667, 0.8333, 0.2184], ["Ga", 0.0, 0.0, 0.2184], ["Ga", 0.1667, 0.3333, 0.2184], ["Ga", 0.3333, 0.6667, 0.2184], ["Ga", 0.3333, 0.1667, 0.2184], ["Ga", 0.5, 0.5, 0.2184], ["Ga", 0.6667, 0.8333, 0.2184], ["Ga", 0.5, 0.0, 0.2184], ["Ga", 0.6667, 0.3333, 0.2184], ["Ga", 0.8333, 0.6667, 0.2184], ["Ga", 0.8333, 0.1667, 0.2184], ["N", 0.1667, 0.6667, 0.2319], ["N", 0.3333, 1.0, 0.2319], ["N", 0.1667, 0.1667, 0.2319], ["N", 0.3333, 0.5, 0.2319], ["N", 0.5, 0.8333, 0.2319], ["N", 0.5, 0.3333, 0.2319], ["N", 0.6667, 0.6667, 0.2319], ["N", 0.8333, 1.0, 0.2319], ["N", 0.6667, 0.1667, 0.2319], ["N", 0.8333, 0.5, 0.2319], ["N", 0.0, 0.8333, 0.2319], ["N", 1.0, 0.3333, 0.2319], ["H", 0.3333, 1.0, 0.2533], ["H", 0.1667, 0.1667, 0.2533], ["H", 0.3333, 0.5, 0.2533], ["H", 0.5, 0.8333, 0.2533], ["H", 0.6667, 0.6667, 0.2533], ["H", 0.6667, 0.1667, 0.2533], ["H", 0.8333, 0.5, 0.2533], ["H", 0.0, 0.8333, 0.2533], ["H", 1.0, 0.3333, 0.2533], ["N", 0.2968, 0.196, 0.867], ["O", 0.6771, 0.193, 0.9176], ["O", 0.9923, 0.3241, 0.8285], ["Si", 0.1314, 0.7422, 0.6917], ["Si", 0.6608, 0.1753, 0.8844], ["Hf", 0.331, 0.2047, 0.822], ["Si", 0.9767, 0.3089, 0.8632], ["O", 0.059, 0.1638, 0.9687], ["N", 0.8081, 0.8137, 0.7233], ["O", 0.9999, 0.7602, 0.6763], ["Si", 0.7129, 0.035, 0.7139], ["Hf", 0.2739, 0.5903, 0.8886], ["N", 0.0423, 0.9862, 0.71], ["Hf", 0.5548, 0.5591, 0.8715], ["N", 0.848, 0.7087, 0.6263], ["O", 0.663, 0.2819, 0.625], ["O", 0.2898, 0.4339, 0.8697], ["Si", 0.6942, 0.2956, 0.6927], ["Hf", 0.5731, 0.884, 0.8544], ["N", 0.3957, 0.2261, 0.6302], ["N", 0.5983, 0.7231, 0.772], ["O", 0.5892, 0.2676, 0.8718], ["N", 0.6924, 0.1819, 0.7185], ["N", 0.0543, 0.4695, 0.8787], ["N", 0.5895, 0.0801, 0.7707], ["Si", 0.0023, 0.9366, 0.7952], ["O", 0.1997, 0.8164, 0.9621], ["O", 0.9964, 0.7449, 0.8344], ["O", 0.6805, 0.6598, 0.9158], ["N", 0.549, 0.5283, 0.6261], ["O", 0.4491, 0.4174, 0.6758], ["O", 0.9443, 0.0541, 0.9171], ["Si", 0.1856, 0.1326, 0.6997], ["N", 0.9828, 0.5518, 0.6333], ["Hf", 0.5224, 0.8678, 0.7719], ["Si", 0.9863, 0.457, 0.6611], ["N", 0.5049, 0.4186, 0.8349], ["O", 0.759, 0.9688, 0.8741], ["O", 0.9484, 0.8951, 0.8733], ["Si", 0.5934, 0.5123, 0.6952], ["N", 0.9969, 0.543, 0.7996], ["N", 0.5418, 0.1612, 0.6738], ["Si", 0.9523, 0.6639, 0.804], ["Si", 0.1678, 0.6563, 0.9532], ["O", 0.7746, 0.5779, 0.8037], ["Si", 0.6901, 0.6684, 0.6401], ["N", 0.499, 0.3846, 0.9061], ["O", 0.0179, 0.7075, 0.8861], ["O", 0.3014, 0.6463, 0.9627], ["Si", 0.3885, 0.415, 0.927], ["Si", 0.4358, 0.2316, 0.888], ["Hf", 0.3083, 0.0211, 0.9437], ["O", 0.1339, 0.0463, 0.8135], ["N", 0.1519, 0.839, 0.6276], ["O", 0.2674, 0.223, 0.7271], ["O", 0.6719, 0.8126, 0.6321], ["Si", 0.1163, 0.2596, 0.6474], ["N", 0.4972, 0.4957, 0.9564], ["N", 0.6018, 0.8823, 0.7316], ["O", 0.3751, 0.7536, 0.8671], ["Si", 0.3956, 0.0401, 0.6902], ["Si", 0.6636, 0.1765, 0.9509], ["O", 0.0212, 0.5352, 0.9645], ["O", 0.7896, 0.1617, 0.963], ["Si", 0.5652, 0.6603, 0.9382], ["N", 0.4154, 0.0051, 0.7231], ["O", 0.1484, 0.2209, 0.6778], ["O", 0.8713, 0.0857, 0.7255], ["Si", 0.5975, 0.1263, 0.8048], ["O", 0.0922, 0.586, 0.6839], ["Si", 0.2066, 0.2698, 0.8809], ["O", 0.6941, 0.9897, 0.6801], ["Si", 0.5589, 0.1415, 0.7414], ["Si", 0.421, 0.3845, 0.6425], ["Si", 0.2787, 0.9015, 0.7452], ["O", 0.8773, 0.9256, 0.665], ["O", 0.1235, 0.004, 0.9385], ["O", 0.8103, 0.2432, 0.8694], ["O", 0.699, 0.6568, 0.6742], ["O", 0.7776, 0.079, 0.6295], ["O", 0.3938, 0.0979, 0.9079], ["Si", 0.9163, 0.0186, 0.8833], ["Si", 0.5161, 0.1804, 0.6396], ["O", 0.2751, 0.0761, 0.6829], ["Si", 0.7606, 0.9638, 0.652], ["O", 0.5827, 0.9722, 0.8158], ["O", 0.5008, 0.2478, 0.7484], ["O", 0.2676, 0.3718, 0.6317], ["O", 0.6675, 0.3225, 0.9616], ["Si", 0.9901, 0.7093, 0.639], ["N", 0.5759, 0.7062, 0.8433], ["N", 0.0337, 0.1919, 0.871], ["O", 0.1537, 0.6412, 0.9186], ["O", 0.8498, 0.8691, 0.8107], ["O", 0.4446, 0.0057, 0.6284], ["O", 0.8047, 0.6287, 0.9627], ["O", 0.3235, 0.8135, 0.7653], ["O", 0.2529, 0.0202, 0.7597], ["O", 0.0492, 0.3593, 0.651], ["Si", 0.3037, 0.8512, 0.6383], ["O", 0.2931, 0.8598, 0.6747], ["O", 0.9845, 0.0134, 0.7669], ["O", 0.5528, 0.5931, 0.7194], ["N", 0.6755, 0.4281, 0.7018], ["O", 0.0095, 0.7985, 0.7829], ["O", 0.1539, 0.7911, 0.7235], ["O", 0.8538, 0.4841, 0.9136], ["Hf", 0.7041, 0.4975, 0.9336], ["O", 0.0417, 0.137, 0.6244], ["Si", 0.3356, 0.1943, 0.7551], ["Si", 0.0863, 0.1282, 0.9361], ["Hf", 0.6812, 0.4235, 0.8366], ["Si", 0.9237, 0.7406, 0.8645], ["O", 0.3547, 0.1855, 0.9649], ["Si", 0.9045, 0.8509, 0.6923], ["Si", 0.9299, 0.9824, 0.7353], ["O", 0.3279, 0.2709, 0.7825], ["O", 0.5094, 0.0433, 0.9611], ["O", 0.3362, 0.7329, 0.6283], ["O", 0.4639, 0.1376, 0.8164], ["O", 0.8413, 0.3492, 0.6757], ["N", 0.217, 0.2817, 0.9191], ["O", 0.5477, 0.0236, 0.8757], ["Hf", 0.6727, 0.6911, 0.8089], ["Si", 0.0025, 0.564, 0.8983], ["N", 0.4235, 0.5849, 0.9144], ["Si", 0.6369, 0.7432, 0.7362], ["Si", 0.9113, 0.3846, 0.8105], ["N", 0.7383, 0.2851, 0.8125], ["N", 0.7558, 0.5977, 0.8624], ["O", 0.6203, 0.7918, 0.9588]]}, "structure_after_r2scan": {"lattice_angstrom": [[9.567, 5.524, 0.0], [-9.567, 5.524, 0.0], [0.0, 0.0, 47.565]], "sites_fractional": [["Ga", 0.9964, 0.5056, 0.5942], ["Ga", 0.1622, 0.8378, 0.5877], ["Ga", 0.009, 0.0182, 0.5908], ["Ga", 0.1758, 0.3387, 0.59], ["Ga", 0.331, 0.6735, 0.5908], ["Ga", 0.342, 0.1769, 0.5909], ["Ga", 0.5086, 0.5074, 0.5875], ["Ga", 0.6691, 0.837, 0.5898], ["Ga", 0.4988, 0.0029, 0.5878], ["Ga", 0.6683, 0.3338, 0.5889], ["Ga", 0.8348, 0.674, 0.5872], ["Ga", 0.8278, 0.1567, 0.594], ["N", 0.1625, 0.6665, 0.5763], ["N", 0.3334, 0.0055, 0.5758], ["N", 0.1774, 0.1761, 0.5759], ["N", 0.3365, 0.509, 0.5772], ["N", 0.5022, 0.8368, 0.5773], ["N", 0.5054, 0.3388, 0.5747], ["N", 0.6697, 0.6756, 0.5746], ["N", 0.8362, 0.0008, 0.5767], ["N", 0.6701, 0.1643, 0.576], ["N", 0.8339, 0.5027, 0.5763], ["N", 0.0016, 0.8466, 0.5756], ["N", 0.9993, 0.334, 0.5814], ["Ga", 0.1653, 0.6655, 0.5356], ["Ga", 0.3331, 0.0014, 0.535], ["Ga", 0.1685, 0.1675, 0.5352], ["Ga", 0.3334, 0.5014, 0.5356], ["Ga", 0.5004, 0.8335, 0.5354], ["Ga", 0.5006, 0.3333, 0.5347], ["Ga", 0.6672, 0.668, 0.5343], ["Ga", 0.834, 0.0003, 0.5357], ["Ga", 0.6679, 0.1663, 0.5353], ["Ga", 0.8337, 0.4997, 0.5355], ["Ga", 0.0004, 0.836, 0.5349], ["Ga", 0.9989, 0.3335, 0.5372], ["N", 0.0, 0.5, 0.5218], ["N", 0.1667, 0.8333, 0.5218], ["N", 0.0, 0.0, 0.5218], ["N", 0.1667, 0.3333, 0.5218], ["N", 0.3333, 0.6667, 0.5218], ["N", 0.3333, 0.1667, 0.5218], ["N", 0.5, 0.5, 0.5218], ["N", 0.6667, 0.8333, 0.5218], ["N", 0.5, 0.0, 0.5218], ["N", 0.6667, 0.3333, 0.5218], ["N", 0.8333, 0.6667, 0.5218], ["N", 0.8333, 0.1667, 0.5218], ["Ga", 0.0, 0.5, 0.4807], ["Ga", 0.1667, 0.8333, 0.4807], ["Ga", 0.0, 0.0, 0.4807], ["Ga", 0.1667, 0.3333, 0.4807], ["Ga", 0.3333, 0.6667, 0.4807], ["Ga", 0.3333, 0.1667, 0.4807], ["Ga", 0.5, 0.5, 0.4807], ["Ga", 0.6667, 0.8333, 0.4807], ["Ga", 0.5, 0.0, 0.4807], ["Ga", 0.6667, 0.3333, 0.4807], ["Ga", 0.8333, 0.6667, 0.4807], ["Ga", 0.8333, 0.1667, 0.4807], ["N", 0.1667, 0.6667, 0.4672], ["N", 0.3333, 1.0, 0.4672], ["N", 0.1667, 0.1667, 0.4672], ["N", 0.3333, 0.5, 0.4672], ["N", 0.5, 0.8333, 0.4672], ["N", 0.5, 0.3333, 0.4672], ["N", 0.6667, 0.6667, 0.4672], ["N", 0.8333, 1.0, 0.4672], ["N", 0.6667, 0.1667, 0.4672], ["N", 0.8333, 0.5, 0.4672], ["N", 0.0, 0.8333, 0.4672], ["N", 1.0, 0.3333, 0.4672], ["Ga", 0.1667, 0.6667, 0.4261], ["Ga", 0.3333, 1.0, 0.4261], ["Ga", 0.1667, 0.1667, 0.4261], ["Ga", 0.3333, 0.5, 0.4261], ["Ga", 0.5, 0.8333, 0.4261], ["Ga", 0.5, 0.3333, 0.4261], ["Ga", 0.6667, 0.6667, 0.4261], ["Ga", 0.8333, 1.0, 0.4261], ["Ga", 0.6667, 0.1667, 0.4261], ["Ga", 0.8333, 0.5, 0.4261], ["Ga", 0.0, 0.8333, 0.4261], ["Ga", 1.0, 0.3333, 0.4261], ["N", 0.0, 0.5, 0.4126], ["N", 0.1667, 0.8333, 0.4126], ["N", 0.0, 0.0, 0.4126], ["N", 0.1667, 0.3333, 0.4126], ["N", 0.3333, 0.6667, 0.4126], ["N", 0.3333, 0.1667, 0.4126], ["N", 0.5, 0.5, 0.4126], ["N", 0.6667, 0.8333, 0.4126], ["N", 0.5, 0.0, 0.4126], ["N", 0.6667, 0.3333, 0.4126], ["N", 0.8333, 0.6667, 0.4126], ["N", 0.8333, 0.1667, 0.4126], ["Ga", 0.0, 0.5, 0.3715], ["Ga", 0.1667, 0.8333, 0.3715], ["Ga", 0.0, 0.0, 0.3715], ["Ga", 0.1667, 0.3333, 0.3715], ["Ga", 0.3333, 0.6667, 0.3715], ["Ga", 0.3333, 0.1667, 0.3715], ["Ga", 0.5, 0.5, 0.3715], ["Ga", 0.6667, 0.8333, 0.3715], ["Ga", 0.5, 0.0, 0.3715], ["Ga", 0.6667, 0.3333, 0.3715], ["Ga", 0.8333, 0.6667, 0.3715], ["Ga", 0.8333, 0.1667, 0.3715], ["N", 0.1667, 0.6667, 0.358], ["N", 0.3333, 1.0, 0.358], ["N", 0.1667, 0.1667, 0.358], ["N", 0.3333, 0.5, 0.358], ["N", 0.5, 0.8333, 0.358], ["N", 0.5, 0.3333, 0.358], ["N", 0.6667, 0.6667, 0.358], ["N", 0.8333, 1.0, 0.358], ["N", 0.6667, 0.1667, 0.358], ["N", 0.8333, 0.5, 0.358], ["N", 0.0, 0.8333, 0.358], ["N", 1.0, 0.3333, 0.358], ["H", 0.3333, 1.0, 0.3366], ["H", 0.1667, 0.1667, 0.3366], ["H", 0.3333, 0.5, 0.3366], ["H", 0.5, 0.8333, 0.3366], ["H", 0.6667, 0.6667, 0.3366], ["H", 0.6667, 0.1667, 0.3366], ["H", 0.8333, 0.5, 0.3366], ["H", 0.0, 0.8333, 0.3366], ["H", 1.0, 0.3333, 0.3366], ["Ga", 0.9968, 0.496, 0.0022], ["Ga", 0.1632, 0.8249, 0.0016], ["Ga", 0.0052, 0.0109, 0.999], ["Ga", 0.1544, 0.3142, 0.0002], ["Ga", 0.3293, 0.6585, 0.0007], ["Ga", 0.3382, 0.1695, 0.0024], ["Ga", 0.4957, 0.4922, 0.9967], ["Ga", 0.658, 0.8218, 0.9966], ["Ga", 0.4985, 0.9976, 0.0008], ["Ga", 0.6664, 0.3323, 0.0011], ["Ga", 0.8271, 0.6598, 0.9992], ["Ga", 0.8274, 0.1602, 0.9997], ["N", 0.1653, 0.6628, 0.0156], ["N", 0.3299, 0.9947, 0.0135], ["N", 0.1703, 0.1625, 0.0159], ["N", 0.3257, 0.4873, 0.0119], ["N", 0.4973, 0.8293, 0.0125], ["N", 0.5034, 0.3358, 0.0143], ["N", 0.6598, 0.6606, 0.0127], ["N", 0.828, 0.9913, 0.0114], ["N", 0.6629, 0.1638, 0.0147], ["N", 0.8318, 0.4969, 0.0146], ["N", 0.9973, 0.8343, 0.0108], ["N", 0.9954, 0.3259, 0.0132], ["Ga", 0.167, 0.6664, 0.0555], ["Ga", 0.3332, 0.9994, 0.0547], ["Ga", 0.1671, 0.1663, 0.0558], ["Ga", 0.3328, 0.4975, 0.0536], ["Ga", 0.5004, 0.833, 0.054], ["Ga", 0.5013, 0.3352, 0.0547], ["Ga", 0.6651, 0.6657, 0.0535], ["Ga", 0.8317, 0.9978, 0.0534], ["Ga", 0.6663, 0.1668, 0.055], ["Ga", 0.8327, 0.4996, 0.0549], ["Ga", 0.999, 0.8336, 0.0536], ["Ga", 0.9995, 0.3322, 0.0545], ["N", 0.0, 0.5, 0.0681], ["N", 0.1667, 0.8333, 0.0681], ["N", 0.0, 0.0, 0.0681], ["N", 0.1667, 0.3333, 0.0681], ["N", 0.3333, 0.6667, 0.0681], ["N", 0.3333, 0.1667, 0.0681], ["N", 0.5, 0.5, 0.0681], ["N", 0.6667, 0.8333, 0.0681], ["N", 0.5, 0.0, 0.0681], ["N", 0.6667, 0.3333, 0.0681], ["N", 0.8333, 0.6667, 0.0681], ["N", 0.8333, 0.1667, 0.0681], ["Ga", 0.0, 0.5, 0.1092], ["Ga", 0.1667, 0.8333, 0.1092], ["Ga", 0.0, 0.0, 0.1092], ["Ga", 0.1667, 0.3333, 0.1092], ["Ga", 0.3333, 0.6667, 0.1092], ["Ga", 0.3333, 0.1667, 0.1092], ["Ga", 0.5, 0.5, 0.1092], ["Ga", 0.6667, 0.8333, 0.1092], ["Ga", 0.5, 0.0, 0.1092], ["Ga", 0.6667, 0.3333, 0.1092], ["Ga", 0.8333, 0.6667, 0.1092], ["Ga", 0.8333, 0.1667, 0.1092], ["N", 0.1667, 0.6667, 0.1227], ["N", 0.3333, 1.0, 0.1227], ["N", 0.1667, 0.1667, 0.1227], ["N", 0.3333, 0.5, 0.1227], ["N", 0.5, 0.8333, 0.1227], ["N", 0.5, 0.3333, 0.1227], ["N", 0.6667, 0.6667, 0.1227], ["N", 0.8333, 1.0, 0.1227], ["N", 0.6667, 0.1667, 0.1227], ["N", 0.8333, 0.5, 0.1227], ["N", 0.0, 0.8333, 0.1227], ["N", 1.0, 0.3333, 0.1227], ["Ga", 0.1667, 0.6667, 0.1638], ["Ga", 0.3333, 1.0, 0.1638], ["Ga", 0.1667, 0.1667, 0.1638], ["Ga", 0.3333, 0.5, 0.1638], ["Ga", 0.5, 0.8333, 0.1638], ["Ga", 0.5, 0.3333, 0.1638], ["Ga", 0.6667, 0.6667, 0.1638], ["Ga", 0.8333, 1.0, 0.1638], ["Ga", 0.6667, 0.1667, 0.1638], ["Ga", 0.8333, 0.5, 0.1638], ["Ga", 0.0, 0.8333, 0.1638], ["Ga", 1.0, 0.3333, 0.1638], ["N", 0.0, 0.5, 0.1773], ["N", 0.1667, 0.8333, 0.1773], ["N", 0.0, 0.0, 0.1773], ["N", 0.1667, 0.3333, 0.1773], ["N", 0.3333, 0.6667, 0.1773], ["N", 0.3333, 0.1667, 0.1773], ["N", 0.5, 0.5, 0.1773], ["N", 0.6667, 0.8333, 0.1773], ["N", 0.5, 0.0, 0.1773], ["N", 0.6667, 0.3333, 0.1773], ["N", 0.8333, 0.6667, 0.1773], ["N", 0.8333, 0.1667, 0.1773], ["Ga", 0.0, 0.5, 0.2184], ["Ga", 0.1667, 0.8333, 0.2184], ["Ga", 0.0, 0.0, 0.2184], ["Ga", 0.1667, 0.3333, 0.2184], ["Ga", 0.3333, 0.6667, 0.2184], ["Ga", 0.3333, 0.1667, 0.2184], ["Ga", 0.5, 0.5, 0.2184], ["Ga", 0.6667, 0.8333, 0.2184], ["Ga", 0.5, 0.0, 0.2184], ["Ga", 0.6667, 0.3333, 0.2184], ["Ga", 0.8333, 0.6667, 0.2184], ["Ga", 0.8333, 0.1667, 0.2184], ["N", 0.1667, 0.6667, 0.2319], ["N", 0.3333, 1.0, 0.2319], ["N", 0.1667, 0.1667, 0.2319], ["N", 0.3333, 0.5, 0.2319], ["N", 0.5, 0.8333, 0.2319], ["N", 0.5, 0.3333, 0.2319], ["N", 0.6667, 0.6667, 0.2319], ["N", 0.8333, 1.0, 0.2319], ["N", 0.6667, 0.1667, 0.2319], ["N", 0.8333, 0.5, 0.2319], ["N", 0.0, 0.8333, 0.2319], ["N", 1.0, 0.3333, 0.2319], ["H", 0.3333, 1.0, 0.2533], ["H", 0.1667, 0.1667, 0.2533], ["H", 0.3333, 0.5, 0.2533], ["H", 0.5, 0.8333, 0.2533], ["H", 0.6667, 0.6667, 0.2533], ["H", 0.6667, 0.1667, 0.2533], ["H", 0.8333, 0.5, 0.2533], ["H", 0.0, 0.8333, 0.2533], ["H", 1.0, 0.3333, 0.2533], ["N", 0.2884, 0.1793, 0.8673], ["O", 0.6638, 0.1717, 0.9174], ["O", 0.9836, 0.3036, 0.8291], ["Si", 0.1209, 0.7251, 0.6918], ["Si", 0.6496, 0.1577, 0.8839], ["Hf", 0.321, 0.1857, 0.8223], ["Si", 0.9662, 0.2885, 0.8637], ["O", 0.0543, 0.1671, 0.9691], ["N", 0.7946, 0.7975, 0.7236], ["O", 0.9908, 0.7432, 0.6759], ["Si", 0.7004, 0.0188, 0.7146], ["Hf", 0.2652, 0.5732, 0.8882], ["N", 0.0277, 0.9704, 0.7095], ["Hf", 0.543, 0.5428, 0.8708], ["N", 0.8402, 0.6972, 0.6265], ["O", 0.6523, 0.2716, 0.6251], ["O", 0.28, 0.4156, 0.8697], ["Si", 0.6844, 0.2804, 0.693], ["Hf", 0.5659, 0.867, 0.8546], ["N", 0.3871, 0.2171, 0.6303], ["N", 0.5855, 0.7052, 0.7719], ["O", 0.5804, 0.2526, 0.8722], ["N", 0.6807, 0.1664, 0.7187], ["N", 0.0442, 0.4492, 0.8794], ["N", 0.5746, 0.0611, 0.7709], ["Si", 0.9925, 0.9172, 0.7955], ["O", 0.1954, 0.8071, 0.9619], ["O", 0.9854, 0.7265, 0.8354], ["O", 0.6729, 0.649, 0.9159], ["N", 0.5407, 0.5199, 0.6264], ["O", 0.44, 0.4077, 0.6756], ["O", 0.9389, 0.035, 0.9183], ["Si", 0.1734, 0.1159, 0.6998], ["N", 0.9744, 0.5394, 0.6335], ["Hf", 0.5086, 0.8488, 0.773], ["Si", 0.9751, 0.4416, 0.6612], ["N", 0.496, 0.4025, 0.835], ["O", 0.747, 0.9481, 0.8762], ["O", 0.9358, 0.8739, 0.8746], ["Si", 0.5843, 0.4995, 0.6953], ["N", 0.9916, 0.5262, 0.8012], ["N", 0.5309, 0.1465, 0.674], ["Si", 0.945, 0.6459, 0.805], ["Si", 0.1635, 0.647, 0.9526], ["O", 0.7677, 0.5607, 0.804], ["Si", 0.683, 0.6588, 0.6404], ["N", 0.4911, 0.3683, 0.9069], ["O", 0.0046, 0.687, 0.8872], ["O", 0.2974, 0.6391, 0.9629], ["Si", 0.3812, 0.4008, 0.9272], ["Si", 0.4273, 0.2164, 0.8882], ["Hf", 0.3028, 0.0137, 0.9445], ["O", 0.1234, 0.028, 0.8138], ["N", 0.1438, 0.8266, 0.6277], ["O", 0.2534, 0.2058, 0.7273], ["O", 0.6636, 0.802, 0.632], ["Si", 0.1074, 0.2467, 0.6475], ["N", 0.4904, 0.4862, 0.9567], ["N", 0.5892, 0.8661, 0.732], ["O", 0.3685, 0.7379, 0.8676], ["Si", 0.3853, 0.0256, 0.6907], ["Si", 0.6573, 0.1664, 0.9505], ["O", 0.0183, 0.5272, 0.9648], ["O", 0.7824, 0.1506, 0.9629], ["Si", 0.5557, 0.6485, 0.938], ["N", 0.4044, 0.9864, 0.7231], ["O", 0.1422, 0.2086, 0.6775], ["O", 0.8591, 0.0695, 0.7263], ["Si", 0.5893, 0.1091, 0.8049], ["O", 0.081, 0.5682, 0.6841], ["Si", 0.1969, 0.2512, 0.8809], ["O", 0.6848, 0.9765, 0.6804], ["Si", 0.5467, 0.1243, 0.7416], ["Si", 0.4126, 0.3754, 0.6425], ["Si", 0.2671, 0.8835, 0.7453], ["O", 0.8675, 0.9131, 0.6647], ["O", 0.1144, 0.9954, 0.9447], ["O", 0.8003, 0.2234, 0.8697], ["O", 0.6924, 0.6475, 0.6744], ["O", 0.7665, 0.0654, 0.629], ["O", 0.3805, 0.0809, 0.9082], ["Si", 0.906, 0.9991, 0.8844], ["Si", 0.5062, 0.1698, 0.6401], ["O", 0.2635, 0.0592, 0.6832], ["Si", 0.7511, 0.9529, 0.6523], ["O", 0.5725, 0.9537, 0.8157], ["O", 0.4882, 0.2309, 0.7476], ["O", 0.2579, 0.3605, 0.6313], ["O", 0.6635, 0.313, 0.9613], ["Si", 0.9818, 0.6975, 0.6396], ["N", 0.5656, 0.6889, 0.8426], ["N", 0.0225, 0.1714, 0.8719], ["O", 0.1469, 0.6257, 0.9184], ["O", 0.8387, 0.8484, 0.8105], ["O", 0.4349, 0.995, 0.6283], ["O", 0.797, 0.6151, 0.9627], ["O", 0.3104, 0.7948, 0.7653], ["O", 0.2422, 0.0034, 0.7595], ["O", 0.0381, 0.3444, 0.6503], ["Si", 0.2954, 0.8395, 0.6387], ["O", 0.2824, 0.8432, 0.6747], ["O", 0.9751, 0.9941, 0.767], ["O", 0.5414, 0.5778, 0.7192], ["N", 0.6665, 0.4147, 0.7009], ["O", 0.0037, 0.7807, 0.7837], ["O", 0.1414, 0.7744, 0.7233], ["O", 0.8465, 0.4637, 0.9149], ["Hf", 0.6983, 0.4885, 0.9327], ["O", 0.0324, 0.123, 0.6248], ["Si", 0.3238, 0.177, 0.7552], ["Si", 0.0794, 0.1192, 0.9373], ["Hf", 0.6716, 0.4051, 0.8359], ["Si", 0.9106, 0.7197, 0.8653], ["O", 0.3581, 0.1834, 0.9646], ["Si", 0.8872, 0.8355, 0.6925], ["Si", 0.9176, 0.9653, 0.7357], ["O", 0.3178, 0.2534, 0.7829], ["O", 0.5029, 0.0344, 0.9615], ["O", 0.3304, 0.7231, 0.6283], ["O", 0.4578, 0.1235, 0.8171], ["O", 0.8306, 0.3312, 0.6755], ["N", 0.2097, 0.2651, 0.9193], ["O", 0.536, 0.0076, 0.8744], ["Hf", 0.6611, 0.6697, 0.8084], ["Si", 0.9927, 0.544, 0.8987], ["N", 0.4139, 0.5691, 0.9145], ["Si", 0.6229, 0.7274, 0.7365], ["Si", 0.9043, 0.3658, 0.8109], ["N", 0.731, 0.2664, 0.8124], ["N", 0.744, 0.5756, 0.8632], ["O", 0.6121, 0.7801, 0.9589]]}, "definitions": "The barrier for holes is the channel's valence edge less the insulator's, and that for electrons is the insulator's conduction edge less the channel's. By our own rule, the glass's valence edge passes over one filled level for every 20 anions, which in oxides usually puts it 0.2 to 0.7 eV under the highest, and with nitrogen can put it further. Its conduction edge passes over up to as many empty levels that are spread over fewer than ten atoms.", "run_times": ["r²SCAN and HSE06 on the channel's crystal (4 atoms): 11 s on 16 vCPUs (Intel Xeon).", "melt, quench and vibrations of the glass with PET-MAD, 6 runs (115 atoms): 1,674 to 1,772 s each on 4 vCPUs (AMD EPYC).", "r²SCAN relaxation of the glass in the DFT code, 6 runs (115 atoms): 163 to 928 s each on 16 vCPUs (AMD EPYC, Intel Xeon).", "levels of the glass in the DFT code, once with HSE06 and twice with dielectric-dependent PBE0, 6 runs (115 atoms): 235 to 730 s each on 16 vCPUs (AMD EPYC, Intel Xeon).", "melt and quench of the insulator on the channel with PET-MAD, 10 runs (299 atoms): 1,340 to 2,861 s each on 16 vCPUs (AMD EPYC).", "r²SCAN relaxation of the stack in the DFT code, 10 runs (389 atoms): 364 to 1,131 s each on 16 vCPUs (AMD EPYC, Intel Xeon)."]}